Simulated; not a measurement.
{"formula": "LaNi12B6", "space_group": "Cmc2_1", "property": "relaxed structure and ground state", "method": {"name": "optB88-vdW", "program": "VASP 6.6.1", "in_general": "The crystal is relaxed with density functional theory in VASP, a plane-wave PAW code, using optB88-vdW, a nonlocal van der Waals functional, with spin. DFT starts from a learned potential's guess (PET-MAD or PET-OMat) where that lies near the starting structure, and from the starting structure too where the guess goes far. A few collinear magnetic orders are tried wherever a moment survives, and the relaxation keeps the starting symmetry unless such an order lowers it. All this is at 0 K, for perfectly ordered crystals, without zero-point energy, spin–orbit coupling or a Hubbard U. VASP gives the energies, forces and stresses, and our own optimiser moves the atoms and the cell, with the stress corrected for the finite cutoff."}, "values": {"volume_Å3_per_atom": 10.42, "density_g_per_cm3": 7.61, "formation_energy_eV_per_atom": -0.384, "band_gap_eV": 0.0, "magnetic_order": "none"}, "structure": {"cell": {"a": 9.62, "b": 7.418, "c": 11.103}, "sites": [["La", "4a", 0, 0.1676, -0.0008], ["Ni", "4a", 0, 0.223, 0.3992], ["Ni", "4a", 0, 0.43, 0.5839], ["Ni", "8b", 0.1332, 0.0139, 0.2423], ["Ni", "8b", 0.1328, 0.3274, 0.7647], ["Ni", "8b", 0.1321, 0.3424, 0.2245], ["Ni", "8b", 0.1816, 0.1883, 0.5621], ["Ni", "8b", 0.1903, 0.4659, 0.4325], ["B", "4a", 0, 0.164, 0.6682], ["B", "4a", 0, 0.4858, 0.3371], ["B", "8b", 0.2053, 0.1908, 0.3777], ["B", "8b", 0.2126, 0.4646, 0.6131]], "relaxed_in": "optB88-vdW", "starting_structure": "a measured one from the Crystallography Open Database", "before_relaxation": {"space_group": "Cmc2_1", "cell": {"a": 9.598, "b": 7.414, "c": 11.075}, "sites": [["La", "4a", 0, 0.1672, 0], ["Ni", "4a", 0, 0.2219, 0.3993], ["Ni", "4a", 0, 0.4324, 0.5837], ["Ni", "8b", 0.1322, 0.0126, 0.2455], ["Ni", "8b", 0.1316, 0.3267, 0.7647], ["Ni", "8b", 0.133, 0.3425, 0.225], ["Ni", "8b", 0.182, 0.1872, 0.5621], ["Ni", "8b", 0.1919, 0.4661, 0.4317], ["B", "4a", 0, 0.167, 0.667], ["B", "4a", 0, 0.486, 0.34], ["B", "8b", 0.205, 0.197, 0.376], ["B", "8b", 0.216, 0.457, 0.614]]}}, "measured": ["Measured at an unlisted temperature: a = 9.598 Å, b = 7.414 Å and c = 11.075 Å (Izvestiya Akademii Nauk SSSR, Neorganicheskie Materialy 26, 2220, 1990; COD 1511616). The relaxed volume is 0.5% larger. In the measured cell, the relaxed fractional coordinates put every atom within 0.07 Å of its measured place."], "notes_on_the_results": {"notes": ["Relaxed LaNi₁₂B₆: space group Cmc2_1, 38 atoms in the primitive cell, 10.42 Å³ per atom, 7.61 g/cm³", "Neighbours: La has 18 Ni at 3.09 to 3.40 Å and 6 B at 3.09 to 3.31 Å [5 more B at 3.58 to 3.68 Å]. Ni1 has 3 B (2 at 2.00 and 1 at 2.07 Å), 9 Ni at 2.48 to 2.66 Å and 1 La at 3.10 Å. Ni2 has 3 B (2 at 2.09 and 1 at 2.18 Å), 9 Ni at 2.50 to 2.63 Å and 1 La at 3.13 Å [1 more B at 2.77 Å]. Ni3 has 3 B (1 at 2.02, 1 at 2.07 and 1 at 2.11 Å), 8 Ni at 2.44 to 2.73 Å and 2 La at 3.20 and 3.40 Å. Ni4 has 4 B at 2.00 to 2.11 Å, 8 Ni at 2.48 to 2.63 Å and 1 La at 3.13 Å. Ni5 has 3 B (1 at 2.04, 1 at 2.08 and 1 at 2.16 Å), 9 Ni at 2.44 to 2.63 Å and 1 La at 3.09 Å. Ni6 and Ni7 have 4 B at 2.02 to 2.15 Å, 7 Ni at 2.48 to 2.73 Å and 2 La at 3.23 to 3.36 Å [more Ni from 3.33 Å]. B1, B2, B3 and B4 have 7 Ni at 2.00 to 2.18 Å and 1 La at 3.09 to 3.31 Å.", "Formation energy: −0.384 eV per atom, from double hcp La (space group P6_3/mmc), ferromagnetic fcc Ni (space group Fm-3m) and α-rhombohedral B (space group R-3m).", "Magnetism: no moments. No lower state came from starting with parallel or opposed spins.", "Band gap (optB88-vdW): none, so it is a metal. The density of states at the Fermi level, averaged over about 0.1 eV, is 0.44 per eV per atom."]}, "run_times": {"this_calculation": ["The learned potential PET-OMat, first guess at the structure, which DFT may not use (38 atoms): 15 s on 4 vCPUs (AMD EPYC).", "VASP, optB88-vdW single point, 13 runs: from 10 min (38 atoms, 16 k-points, spin-polarised, light settings) to 1.7 h (76 atoms, 36 k-points, spin-polarised, light settings) on 32 vCPUs (AMD EPYC), summing to 6.2 h.", "The learned potential PET-OMat, finite-difference Hessian to precondition DFT's relaxation (38 atoms): 16 s on 4 vCPUs (AMD EPYC).", "VASP, optB88-vdW relaxation (38 atoms, 48 k-points, 4 steps): 34 min on 32 vCPUs (AMD EPYC).", "VASP, optB88-vdW single point with band energies (38 atoms, 144 k-points, bands at 70 k-points): 74 min on 32 vCPUs (Intel Xeon).", "Together these used 256 vCPU-hours."]}}